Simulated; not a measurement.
{"formula": "Rh2CuZn8", "space_group": "Immm", "property": "optical response and colour of a metal", "method": {"name": "r²SCAN", "program": "dft", "known_error": "In our tests on 21 metals, its reflectance near 633 nm missed the measured one by 4 percentage points in the median, but by 19 to 28 in copper, TiN and AuAl₂, and in an earlier test by 38 in VN."}, "notes": ["The spectrum is that of independent particles, without local fields or spin–orbit coupling. The free electrons' damping isn't calculated, but taken as 0.1 eV. The transitions between bands are smeared by 0.1 eV, and their lifetimes, which would smooth peaks and dips, are left out.", "A reflectance is a flat surface's at normal incidence, and the colour is that of its mirror reflection in daylight. They and ε are means over polarisations. The film is free-standing and has that mean ε, and the sunlight is AM1.5G. The sphere is far smaller than the wavelength, and a value for a range is a mean over photon energy.", "The lowest plasmon is taken as the first energy at which ε₁ rises through zero with an ε₂ under 2, or under 5 if that zero is sharp. The strongest peak of energy loss can lie far higher. Over 8 eV ε₁ often grazes zero, so the plasmon can be many eV wide, and another zero could have counted. Its energy hasn't been tested against measurement."], "structure": {"cell": {"a": 4.134, "b": 5.918, "c": 12.427}, "sites": [["Rh", "4i", 0, 0, 0.3057], ["Cu", "2a", 0, 0, 0], ["Zn", "4h", 0, 0.2139, 0.5], ["Zn", "4j", 0.5, 0, 0.1666], ["Zn", "8l", 0, 0.2787, 0.1406]], "relaxed_in": "r²SCAN", "starting_structure": "a calculated one from the Alexandria database"}, "values": {"unscreened_plasma_energy_of_free_electrons_eV": 5.32, "least_unscreened_plasma_energy_over_polarisations_eV": 3.64, "polarisation_of_plasmon_and_onset": "along a", "lowest_plasmon_eV": 13.42, "interband_onset_eV": null, "reflectance_percent": {"450 nm": 51, "550 nm": 60, "633 nm": 65, "650 nm": 66}, "permittivity_at_633_nm": {"ε1": -9.7, "ε2": 15}, "interband_ε2": {"0.5 eV": 103, "0.75 eV": 74, "1 eV": 42, "1.25 eV": 32, "1.5 eV": 23, "2 eV": 14, "3 eV": 10, "5 eV": 6.8}, "plasmonic_quality_−ε1/ε2_at_633_nm": 0.65, "colour_CIELAB": {"L*": 82, "a*": 0, "b*": 8, "C*": 8}, "sunlight_absorbed_by_an_opaque_piece_percent": 31, "daylight_through_a_10_nm_film_percent": 29, "width_of_hyperbolic_range_eV": 0.0, "absorption_of_a_small_sphere_in_water_um2_per_um3": {"400 to 700 nm": 21, "700 to 1350 nm": 3.6}, "mean_interband_ε2_from_800_to_2500_nm": 52}, "ground_state": {"method": "r²SCAN", "program": "dft", "energy_above_hull_meV_per_atom": 86, "magnetic_order": "none"}, "notes_on_the_results": {"notes": ["The free electrons' plasma energy is 5.32 eV (6.1 along a, 5.8 along b and 3.6 along c). The plasmon is given for light polarised along a, where the crystal conducts best. With the transitions between bands, the lowest plasmon lies at 13.42 eV, where that polarisation's ε₁ rises through zero and ε₂, with the free electrons' part, is 1.1.", "For light polarised along a, the ε₂ of the transitions between bands is already over 1 at 0.3 eV, the lowest energy that is looked at, so no onset is given. A clear window, in which it stays under 1 just above the plasmon, is looked for only where the plasmon lies under 5 eV.", "At 633 nm, depending on the polarisation, it reflects 64% along a, 69% along b and 62% along c, a contrast of 7 points.", "The absorption of a small sphere of it in water has no strong, clear peak between 0.5 and 5 eV, but rises to 75 μm² per μm³ by 5 eV. The sphere's plasmon needs ε₁ near −3.5 and a small ε₂.", "From 0.34 eV to 0.58 eV, ε₁ is negative for one polarisation and positive for another. But to count as hyperbolic it has to be larger in size than ε₂ in both, and no such range is 0.05 eV wide. Within that stretch it comes nearest at 0.41 eV, where ε is −165 + 143i along a, −142 + 155i along b and 13 + 125i along c."]}, "run_times": {"this_property": ["r²SCAN single point with independent-particle optics (11 atoms, 432 k-points, 135 bands, k·p interpolation between the k-points): 5.0 min on 4 vCPUs (Intel Xeon)."]}}